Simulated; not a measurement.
{"formula": "Ba14Au6N3", "space_group": "P3m1", "property": "relaxed structure and formation energy", "method": {"name": "r²SCAN", "program": "dft", "known_error": "On alloys and other crystals with few anions or none in our tests, it missed measured formation enthalpies by 0.05 eV per atom and volumes by 1.5% on average. Its competing phases and elements may have used any of our builds. Put on one zero, their energies agreed within 0.13 meV per atom in nine of ten, but about one magnetic run in fifty ended in another state."}, "notes": ["A learned potential took the relaxation's first steps, and DFT finished it. No distortion of lower symmetry was looked for, except any that an order of spins or orbitals brings, so the crystal may be unstable against one.", "The values with spin–orbit coupling rest on a further run, with no atom moved. All the others leave it out.", "The hull is built from a list of measured and predicted phases of these elements, in the same method. Most of those were relaxed by a learned potential and then loosely by DFT, which in a few left the potential's cell as it was.", "In our tests the cohesive energies of 22 transition metals missed by 0.4 eV per atom on average, and a compound carries its elements' errors in proportion.", "The states at the Fermi level are averaged over about 0.1 eV.", "A label such as Ba1 counts that element's sites, in the structure's order.", "The formation energy is relative to bcc Ba, fcc Au and N₂ molecules.", "Our list of phases has no other structure of this formula, so none was compared."], "structure": {"cell": {"a": 11.559, "c": 7.376}, "sites": [["Ba", "1a", 0, 0, 0], ["Ba", "1b", "1/3", "2/3", 0.4951], ["Ba", "3d", 0.1135, 0.8865, 0.4823], ["Ba", "3d", 0.2186, 0.7814, 0.9735], ["Ba", "3d", 0.5566, 0.4434, 0.6506], ["Ba", "3d", 0.7778, 0.2222, 0.2021], ["Au", "3d", 0.4747, 0.5253, 0.2671], ["Au", "3d", 0.8553, 0.1447, 0.7771], ["N", "1a", 0, 0, 0.3435], ["N", "1b", "1/3", "2/3", 0.8386], ["N", "1c", "2/3", "1/3", 0.4301]], "relaxed_in": "r²SCAN", "before_relaxation": {"source": "a calculated one from the Alexandria database", "space_group": "P3", "cell": {"a": 11.756, "c": 7.432}, "sites": [["Ba", "1a", 0, 0, 0], ["Ba", "1b", "1/3", "2/3", 0.494], ["Ba", "3d", 0.0984, 0.87, 0.5205], ["Ba", "3d", 0.2082, 0.44, 0.012], ["Ba", "3d", 0.4464, 0.2132, 0.8392], ["Ba", "3d", 0.5443, 0.4329, 0.2895], ["Au", "3d", 0.0422, 0.5433, 0.7168], ["Au", "3d", 0.2839, 0.1159, 0.2283], ["N", "1a", 0, 0, 0.6558], ["N", "1b", "1/3", "2/3", 0.1496], ["N", "1c", "2/3", "1/3", 0.0598]]}}, "values": {"formation_energy_eV_per_atom": -0.623, "energy_above_hull_meV_per_atom": 31, "cohesive_energy_eV_per_atom": 3.38, "band_gap_eV": 0.0, "states_at_fermi_level_per_eV_per_atom": 0.55, "unenhanced_sommerfeld_coefficient_mJ_per_K2_per_mol_of_atoms": 1.31, "density_g_per_cm3": 6.12, "volume_Å3_per_atom": 37.11, "magnetic_order": "none", "formation_energy_with_spin_orbit_eV_per_atom": -0.622, "band_gap_with_spin_orbit_eV": 0.0, "states_at_fermi_level_with_spin_orbit_per_eV_per_atom": 0.56, "dimensions_of_bonding": 3, "is_polar": true, "nearest_neighbours_Å": {"Ba–N": 2.49, "Ba–Au": 3.27}, "neighbours": {"Ba1, Ba2, Ba5 and Ba6": "1 N at 2.53 to 2.79 Å and 3 Au at 3.27 to 3.50 Å", "Ba3": "1 N at 2.49 Å, 4 Au (2 at 3.42 and 2 at 4.18 Å) and 9 Ba at 3.94 to 4.44 Å", "Ba4": "1 N at 2.50 Å, 4 Au (2 at 3.39 and 2 at 4.12 Å) and 2 Ba at 3.98 Å", "Au1": "8 Ba (6 at 3.27 to 3.39 and 2 at 4.18 Å)", "Au2": "8 Ba (6 at 3.33 to 3.50 and 2 at 4.12 Å)", "N1 and N2": "4 Ba at 2.49 to 2.53 Å [NBa₄ tetrahedron, angles 104 to 114°]", "N3": "6 Ba (3 at 2.74 and 3 at 2.79 Å) [NBa₆ octahedron]"}, "shortest_distances_of_other_pairs_Å": {"Ba–Ba": 3.82}, "lowest_mixture_of_other_formulas": [{"formula": "Ba3Au2", "space_group": "R-3", "share_of_atoms": 0.435, "formation_energy_eV_per_atom": -0.657, "structure_is_from": "the Materials Project"}, {"formula": "Ba2N", "space_group": "R-3m", "share_of_atoms": 0.391, "formation_energy_eV_per_atom": -0.59, "structure_is_from": "the Materials Project"}, {"formula": "BaAu", "space_group": "Pnma", "share_of_atoms": 0.174, "formation_energy_eV_per_atom": -0.789, "structure_is_from": "the Materials Project"}], "energy_above_that_mixture_meV_per_atom": 31}, "notes_on_the_results": {"notes": ["The crystal's relaxation began in space group P3 with 23 atoms in the primitive cell, and ended within 0.03 Å of the higher symmetry of space group P3m1.", "No moments survive from a start with parallel spins."]}, "run_times": {"relaxation_and_ground_state": ["The learned potential PET-MAD, first guess at the structure, which DFT may not use (23 atoms): 11 s on 4 vCPUs (Intel Xeon).", "r²SCAN single point, 3 runs (23 atoms): from 12 s (36 k-points, light settings) to 48 s (36 k-points, spin-polarised, light settings) on 16 vCPUs, summing to 84 s.", "r²SCAN relaxation, 3 runs (23 atoms): from 35 s (48 k-points, 2 steps) to 2.6 min (48 k-points, 7 steps) on 16 vCPUs (Intel Xeon), summing to 4.2 min.", "r²SCAN single point with band energies (23 atoms, 72 k-points, bands at 68 k-points): 89 s on 16 vCPUs (Intel Xeon).", "r²SCAN single point with density of states (23 atoms, 36 k-points, 288-point k-mesh for the density of states): 30 s on 16 vCPUs (AMD EPYC).", "r²SCAN+SOC single point with density of states (23 atoms, 36 k-points, 288-point k-mesh for the density of states): 96 s on 16 vCPUs (AMD EPYC).", "Together these used 2.5 vCPU-hours."]}}